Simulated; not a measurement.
{"formula": "Ni6ZnIn", "space_group": "P4/mmm", "property": "Bader charges", "method": {"name": "r²SCAN, with Bader's analysis of the density", "program": "our DFT code", "known_error": "In our tests on over 100 crystals, our DFT code's and VASP's mean charges of an element differed by 0.01 e in the median, and by about 0.3 e at most, in perchlorates, where our DFT code's match a calculation with all the electrons."}, "notes": ["A Bader charge is not an oxidation state: in a salt it's usually smaller, and in an alloy it also counts how the atoms share the space.", "Our own script averages the atoms' charges, and gives any maximum of the density on a bond between two like atoms of a non-metal or metalloid to those atoms.", "Electrons between the atoms, as in an electride, count as an atom's unless the density has a maximum there.", "The remaining notes are on the crystal's structure and ground state.", "r²SCAN can give a metal moments that are too large, or that the real one lacks, and can choose the wrong order."], "values": {"mean_charges_e": {"Ni": -0.14, "Zn": 0.32, "In": 0.54}, "mean_basin_volumes_Å3": {"Ni": 11.7, "Zn": 10.7, "In": 13.8}}, "structure": {"cell": {"a": 5.142, "c": 3.588}, "sites": [["Ni", "2e", 0, 0.5, 0.5], ["Ni", "4j", 0.2396, 0.2396, 0], ["Zn", "1b", 0, 0, 0.5], ["In", "1d", 0.5, 0.5, 0.5]], "relaxed_in": "r²SCAN", "starting_structure": "a calculated one from the Alexandria database"}, "ground_state": {"method": "r²SCAN", "program": "our DFT code", "energy_above_hull_meV_per_atom": 59, "magnetic_order": "ferromagnetic"}, "run_times": {"this_property": ["Our DFT code, r²SCAN single point with Bader charges (8 atoms, 882 k-points, spin-polarised): 60 s on 4 vCPUs (AMD EPYC)."]}}